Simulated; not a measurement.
{"reaction": "ZrCl2(OiPr)2 → ZrCl2(OiPr) + OiPr", "what": "Loss of OiPr from dichlorodiisopropoxozirconium as a radical, in the gas", "ligands": {"OiPr": "isopropoxo"}, "about": "Each species is calculated as one uncharged molecule in vacuum, in its lowest form found, whatever its form in a real solid, liquid or vapour. Molecules are chosen to fill series, and some have never been made.", "series": ["Loss of OiPr from MCl2(OiPr)2 as a radical, in the gas", "Loss of X from ZrCl2X2 as a radical, in the gas", "Loss of OiPr from Zr(OiPr)2Z2 as a radical, in the gas", "Loss of OiPr from Zr(OiPr)ₙCl₄₋ₙ as a radical, in the gas"], "method": {"program": "The DFT code, in Gaussian basis sets, with all electrons and scalar relativity (X2C).", "structures": "Shapes, conformers and spins were searched with the learned potential OrbMol-v2. The lowest few of each spin were then relaxed in PBE0-D3(BJ), which also gave the harmonic vibrations. That used x2c-TZVPPall on C and H, and the energies' basis on other atoms.", "energies": "Single points on those structures, each with a search for lower electronic states, in x2c-TZVPPall (quadruple zeta from K on) with added diffuse functions, and with no counterpoise correction. Open shells are unrestricted, and so is a singlet where that lowers it. Each species has the spin that is lowest in ωB97M-V, which is the main method. ωB97M(2) is a double hybrid. Its second-order term can fail badly for a partly filled d shell, above all in the first row.", "CCSD(T)": "On restricted Hartree–Fock orbitals, in x2c-TZVPPall, plus MP2's change on going to x2c-QZVPPall with added diffuse functions. Hf to Hg instead have cc-pwCVTZ-PP and cc-pwCVQZ-PP, with core potentials. The valence is correlated, with any shells just under it, and the rest is frozen. It isn't extrapolated to a complete basis.", "thermal_terms": "An ideal gas at 1 bar, of rigid rotors with PBE0-D3(BJ)'s unscaled harmonic vibrations. The entropy of modes under about 100 cm⁻¹ is damped by Grimme's formula. Only one conformer counts, so entropies and free energies of floppy molecules are rough. All the methods share these terms, and the spin–orbit shift.", "charges_and_bond_orders": "Intrinsic charges and spin populations come from the DFT code's own form of intrinsic atomic orbitals, and bond orders are Wiberg–Mayer indices in similar orbitals.", "spin_orbit_coupling": "Its shift is that of self-consistent two-component PBE0, in a triple-zeta basis with spin–orbit core potentials on heavy atoms. A light degenerate radical has its first-order lowering instead, and a free F, Cl or Br atom has its hydride's shift plus that lowering (an atom's from the DFT code's built-in PBE atom)."}, "check_against_measurements": "This reaction counts as unchecked, as the check had too few cases like it. On 30 measured transition metals' bond enthalpies (nearly all to F, Cl or methyl, and none of them to Zr or Hf), ωB97M-V is off by a mean of 18 kJ/mol (4.8%), and passes the marks that were set beforehand.", "check_of_the_search": "Of 139 random reactions that were searched again, with 2.5 times the effort and other random starts, 0 of 263 species and 2 of 32 saddles came out over 4 kJ/mol lower. The largest fall in a barrier was 41 kJ/mol (13%). The reaction enthalpies moved by a mean of 0.1 kJ/mol (0.04%). That leaves out 1 whose repeat hadn't ended.", "products_less_reactants": {"enthalpy_at_298_K_kJ_per_mol": {"ωB97M-V": 486.8, "PBE0-D3(BJ)": 473.9, "r²SCAN-D4": 470.5, "ωB97M(2)": 493.9, "CCSD(T)": 498.2}, "agreement": "The 5 values agree on its sign. They span 28 kJ/mol, or 6% of ωB97M-V's.", "its_parts_kJ_per_mol": {"ωB97M-V electronic energy": 497.5, "spin–orbit shift": -0.1, "PBE0-D3(BJ) zero-point energy": -10.6, "heating to 298 K": 0.0}, "PBE0-D3(BJ)_entropy_at_298_K_J_per_mol_K": 195, "ωB97M-V_Gibbs_energy_at_1_bar_kJ_per_mol": {"298 K": 429, "500 K": 387, "700 K": 345}, "D3(BJ)_dispersion's_part_of_PBE0's_value_kJ_per_mol": 15.7}, "the_broken_bond_in_PBE0-D3(BJ)": {"ligand": "OiPr", "distances_Å": {"Zr–O": 1.884}, "bond_order": 1.1, "relaxed_force_constant_N_per_m": 417, "ligand's_intrinsic_charge_e": -0.29, "ligand's_Bader_charge_e": -0.58, "electronic_energy_to_part_the_unrelaxed_fragments_kJ_per_mol": 516, "their_relaxation_afterwards_kJ_per_mol": {"the rest": -26, "the ligand": -6}}, "ceilings_on_the_rate": {"method": "A rough ceiling, as no path was searched: the equilibrium constant, times the rate at which the two products would rejoin if every collision of hard spheres 5 Å across did so, and at most kT/h. A barrier to rejoining, a change of spin or the need to line up makes the real rate lower, perhaps by powers of ten. It's the forward rate alone, in the high-pressure limit, so a small molecule at a reactor's pressure can be far slower, and a surface far faster. The rates aren't checked against measurements, and an error of 10 kJ/mol changes one 8-fold at 300 °C. The methods share their entropies, whose error can be tenfold too, and isn't in the spread.", "200 °C": {"log10_of_the_rate_per_s": {"ωB97M-V": -33.6, "PBE0-D3(BJ)": -32.1, "r²SCAN-D4": -31.7, "ωB97M(2)": -34.3, "CCSD(T)": -34.8}, "spread_across_methods_in_powers_of_ten": 3.1, "in_ωB97M-V": {"set_by": "the products' parting", "ΔH_kJ_per_mol": 485, "log10_of_the_prefactor_of_exp(−ΔH/RT)_per_s": 20.0}}, "300 °C": {"log10_of_the_rate_per_s": {"ωB97M-V": -24.1, "PBE0-D3(BJ)": -23.0, "r²SCAN-D4": -22.6, "ωB97M(2)": -24.8, "CCSD(T)": -25.2}, "spread_across_methods_in_powers_of_ten": 2.5, "in_ωB97M-V": {"set_by": "the products' parting", "ΔH_kJ_per_mol": 484, "log10_of_the_prefactor_of_exp(−ΔH/RT)_per_s": 20.0}}, "400 °C": {"log10_of_the_rate_per_s": {"ωB97M-V": -17.5, "PBE0-D3(BJ)": -16.5, "r²SCAN-D4": -16.2, "ωB97M(2)": -18.1, "CCSD(T)": -18.4}, "spread_across_methods_in_powers_of_ten": 2.2, "in_ωB97M-V": {"set_by": "the products' parting", "ΔH_kJ_per_mol": 483, "log10_of_the_prefactor_of_exp(−ΔH/RT)_per_s": 19.9}}}, "species": [{"species": "ZrCl2(OiPr)2", "name": "dichlorodiisopropoxozirconium", "formula": "C6H14Cl2O2Zr", "spin": "singlet", "starts_relaxed": {"by the learned potential": 32, "by DFT, until clearly higher": 3}, "in_PBE0-D3(BJ)": {"bonds_to_the_centre": [{"ligand": "Cl", "count": 2, "distances_Å": {"Zr–Cl": 2.373}, "bond_order": 0.9, "relaxed_force_constant_N_per_m": 210, "ligand's_intrinsic_charge_e": -0.43}, {"ligand": "OiPr", "count": 2, "distances_Å": {"Zr–O": 1.884}, "bond_order": 1.1, "relaxed_force_constant_N_per_m": 417, "ligand's_intrinsic_charge_e": -0.29}], "angles_degrees": {"Cl–Zr–Cl": [113], "Cl–Zr–O": [108, 109], "O–Zr–O": [109]}, "centre's_charge_e": {"intrinsic": 1.44, "Bader": 2.51}, "dipole_moment_D": 4.78, "highest_filled_level_eV": -8.42, "orbital_gap_eV": 7.48, "zero_point_energy_kJ_per_mol": 521.4, "entropy_at_298_K_J_per_mol_K": 558, "strongest_harmonic_infrared_bands_[cm⁻¹,km/mol]": [[397, 101], [1048, 199], [1061, 104], [1168, 419], [1214, 388]], "atoms_Å": "Zr 0.000 0.000 0.000; Cl 1.461 -1.763 -0.621; Cl -1.925 0.121 -1.381; C 0.362 0.049 3.965; C -0.888 -0.205 3.149; C -1.955 0.846 3.373; O -0.557 -0.253 1.782; H 0.780 1.028 3.718; H 1.116 -0.713 3.761; H 0.133 0.032 5.032; H -1.294 -1.190 3.411; H -1.568 1.836 3.121; H -2.828 0.646 2.751; H -2.269 0.856 4.418; C 1.586 3.326 1.419; C 1.505 2.914 -0.036; C 0.701 3.885 -0.874; O 0.931 1.632 -0.132; H 2.162 2.599 1.995; H 0.583 3.395 1.848; H 2.068 4.300 1.515; H 2.520 2.839 -0.445; H 0.646 3.545 -1.908; H 1.160 4.875 -0.857; H -0.316 3.968 -0.485"}}, {"species": "ZrCl2(OiPr)", "name": "dichloro(isopropoxo)zirconium", "formula": "C3H7Cl2OZr", "spin": "doublet", "⟨S²⟩_in_ωB97M-V": 0.751, "starts_relaxed": {"by the learned potential": 32, "by DFT, until clearly higher": 2}, "in_PBE0-D3(BJ)": {"bonds_to_the_centre": [{"ligand": "Cl", "count": 2, "distances_Å": {"Zr–Cl": 2.358}, "bond_order": 0.94, "relaxed_force_constant_N_per_m": 213, "ligand's_intrinsic_charge_e": -0.42}, {"ligand": "OiPr", "count": 1, "distances_Å": {"Zr–O": 1.874}, "bond_order": 1.17, "relaxed_force_constant_N_per_m": 439, "ligand's_intrinsic_charge_e": -0.26}], "angles_degrees": {"Cl–Zr–Cl": [125], "Cl–Zr–O": [117, 118]}, "centre's_charge_e": {"intrinsic": 1.11, "Bader": 1.96}, "centre's_intrinsic_spin_population": 1.05, "dipole_moment_D": 3.75, "highest_filled_level_eV": -5.51, "orbital_gap_eV": 3.57, "zero_point_energy_kJ_per_mol": 262.8, "entropy_at_298_K_J_per_mol_K": 453, "strongest_harmonic_infrared_bands_[cm⁻¹,km/mol]": [[406, 102], [441, 48], [1057, 163], [1174, 292], [1197, 163]], "atoms_Å": "Zr 0.000 0.000 0.000; Cl 1.664 -0.445 -1.610; Cl -1.207 2.020 0.170; C -0.180 -3.727 1.512; C -0.758 -2.441 2.063; C -2.262 -2.494 2.224; O -0.417 -1.369 1.210; H -0.622 -3.953 0.539; H 0.900 -3.645 1.391; H -0.391 -4.558 2.187; H -0.298 -2.225 3.034; H -2.541 -3.285 2.923; H -2.738 -2.700 1.264; H -2.644 -1.546 2.605"}}, {"species": "OiPr", "name": "isopropoxyl radical", "formula": "C3H7O", "smiles": "CC(C)[O]", "spin": "doublet", "⟨S²⟩_in_ωB97M-V": 0.754}], "run_times": ["search over shapes, conformers and spins, with the learned potential OrbMol-v2, 3 runs (11 to 25 atoms): 14 to 121 s each on 4 vCPUs (AMD EPYC).", "PBE0-D3(BJ) relaxations and vibrations, in the DFT code (25 atoms): 500 s on 16 vCPUs (AMD EPYC).", "single points in four functionals, with PBE0's charges and bond orders, in the DFT code (25 atoms): 141 s on 16 vCPUs (AMD EPYC).", "PBE0-D3(BJ) relaxations and vibrations, in the DFT code (14 atoms): 430 s on 8 vCPUs (AMD EPYC).", "single points in four functionals, with PBE0's charges and bond orders, in the DFT code (14 atoms): 205 s on 8 vCPUs (AMD EPYC).", "PBE0-D3(BJ) relaxations and vibrations, in the DFT code (11 atoms): 35 s on 4 vCPUs (AMD EPYC).", "single points in four functionals, with PBE0's charges and bond orders, in the DFT code (11 atoms): 49 s on 4 vCPUs (AMD EPYC).", "PBE0 single points without and with spin–orbit coupling, in the DFT code (25 atoms): 43 s on 8 vCPUs (AMD EPYC).", "CCSD(T) in a triple-zeta basis, and MP2 in a quadruple-zeta one, in the DFT code (25 atoms): 48 s on one H200.", "PBE0 single points without and with spin–orbit coupling, in the DFT code, 2 runs (11 to 14 atoms): 33 to 142 s each on 4 vCPUs (AMD EPYC).", "CCSD(T) in a triple-zeta basis, and MP2 in a quadruple-zeta one, in the DFT code, in which at least one calculation stopped for want of memory (14 atoms): 204 s on 16 vCPUs (AMD EPYC).", "CCSD(T) in a triple-zeta basis, and MP2 in a quadruple-zeta one, in the DFT code (14 atoms): 877 s on 32 vCPUs (AMD EPYC).", "CCSD(T) in a triple-zeta basis, and MP2 in a quadruple-zeta one, in the DFT code (11 atoms): 95 s on 8 vCPUs (AMD EPYC).", "PBE0-D3(BJ) single points of the two unrelaxed fragments, in the DFT code (14 atoms): 21 s on 8 vCPUs (AMD EPYC)."]}